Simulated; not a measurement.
{"formula": "LaGaSe2", "space_group": "Cm", "property": "piezoelectric response", "method": {"name": "r²SCAN+rVV10, from the Berry phases and stresses of strained cells, the Born charges and the vibrations at Γ, at 0 K, with the response to a field in r²SCAN", "program": "dft", "known_error": "In our tests of r²SCAN on three crystals like wurtzite, d₃₃ was 2 to 20% from the measured one, and a soft crystal's coefficients, or those whose electrons' and atoms' parts largely cancel, can be much further off."}, "notes": ["The coefficients are the independent ones of one domain, in Voigt's notation, with x along a and y in the plane of a and b. e is for a held strain, and d for a free crystal. Both change sign in the inverted crystal."], "caution": "The crystal's structure or ground state is in some doubt; see the notes after the results.", "structure": {"cell": {"a": 8.378, "b": 8.583, "c": 5.889, "beta": 110.98}, "sites": [["La", "4b", 0, 0.2485, 0], ["Ga", "2a", 0.0628, 0, 0.4199], ["Ga", "2a", 0.6527, 0, 0.413], ["Se", "2a", 0.2163, 0, 0.8639], ["Se", "2a", 0.7129, 0, 0.8549], ["Se", "4b", 0.3564, 0.2606, 0.4234]], "relaxed_in": "r²SCAN+rVV10", "starting_structure": "a calculated one from the Alexandria database"}, "values": {"largest_longitudinal_e_C_per_m2": 0.4, "largest_longitudinal_d_pC_per_N": 4.1, "largest_shear_d_pC_per_N": 8.4, "size_of_hydrostatic_d_pC_per_N": 0.8, "largest_longitudinal_g_mV_m_per_N": 26.4, "largest_thickness_coupling_k2_percent": 0.7, "largest_shear_thickness_coupling_k2_percent": 1.3, "largest_clamped_film_e31f_C_per_m2": 0.47, "largest_harvesting_figure_GPa": 1.1, "e_C_per_m2": {"e11": 0.0, "e12": -0.06, "e13": -0.07, "e15": 0.11, "e24": -0.34, "e26": 0.01, "e31": -0.18, "e32": -0.16, "e33": 0.39, "e35": -0.01}, "d_pC_per_N": {"d11": 0.4, "d12": -0.7, "d13": -0.4, "d15": 3.1, "d24": -8.4, "d26": 0.4, "d31": -2.4, "d32": -2.2, "d33": 4.1, "d35": -0.1}, "elastic_constants_GPa": {"C11": 99.4, "C12": 41.7, "C13": 37.6, "C22": 97.8, "C23": 37.3, "C33": 137, "C44": 39.9, "C55": 35.9, "C66": 51.7, "C15": 0.7, "C25": 0.9, "C35": -1.4, "C46": 1.4}}, "ground_state": {"method": "r²SCAN+rVV10", "program": "dft", "energy_above_hull_meV_per_atom": 31, "magnetic_order": "none"}, "notes_on_the_results": {"notes": ["The longitudinal e is largest in size along (x, y, z) = (−0.08, 0.00, 1.00), at +0.40 C/m². Of that, −0.51 comes from the electrons with the atoms held, and +0.91 from the atoms' shifts, to which the vibration at 145 cm⁻¹ (52% La, 38% Se and 10% Ga, by kinetic energy) gives +0.68.", "A plate's most nearly longitudinal thickness vibration has a coupling k² of up to 0.7%, with the plate's normal along (x, y, z) = (−0.08, 0.00, 1.00). Along it, the static permittivity with the cell held is 17.4, and the stiffness against stretching is 137 GPa. A shear thickness vibration's k² is up to 1.3%, with the normal along b. Its motion is along (x, y, z) = (−0.12, 0.00, 0.99), with an e of 0.33 C/m² in size and a stiffness at zero field of 39.7 GPa. The static permittivity along that normal is 23.7.", "In a film that its substrate holds in the plane, the transverse coefficient e₃₁,f, which is the charge on its faces for a stretch in the plane, is up to 0.47 C/m² in size, with the film's normal along (x, y, z) = (−0.08, 0.87, 0.48). With that normal, e₃₁,f is +0.47 C/m² for a stretch along (x, y, z) = (−0.04, −0.49, 0.87), against +0.01 for one across that. Of the +0.47, +0.16 comes from the electrons with the atoms held, and +0.31 from the atoms' shifts, to which the vibration at 129 cm⁻¹ (69% Se and 28% Ga, by kinetic energy) gives +0.25. The harvesting figure e₃₁,f²/ε is up to 1.1 GPa, with the normal along (x, y, z) = (−0.07, 0.87, 0.50), where the film's relative permittivity is 22.2.", "In size, the largest longitudinal d is 4.1 pC/N, along (x, y, z) = (−0.04, 0.00, 1.00). The largest voltage coefficient g of a plate with electrodes on its faces, which is d over the free crystal's permittivity, both along its normal, is 26.4 mV m/N, along (x, y, z) = (−0.03, 0.00, 1.00). The largest shear coefficient of any cut is 8.4 pC/N in size, with the field along b, and the shear in a plane that contains the field. The hydrostatic coefficient, which is the polarisation that an equal pressure on all sides gives, is 0.8 pC/N in size.", "The remaining notes are on the crystal's structure and ground state.", "At its size, the gap in r²SCAN+rVV10 is typically 20 to 40% too narrow, by our tests, and can be under half the real one."]}, "run_times": {"this_property": ["r²SCAN+rVV10 finite-difference Γ-point phonons with their ground state (8 atoms, 120 k-points): 1.8 min on 16 vCPUs (AMD EPYC).", "r²SCAN DFPT permittivity and Born charges with their ground state (8 atoms, 120 k-points, further k-points of its own for the field's response): 62 s on 16 vCPUs (AMD EPYC).", "r²SCAN+rVV10 single point with Berry-phase polarisation, 5 runs (8 atoms, 6×6×6 k-mesh): 33 to 35 s each on 4 vCPUs (AMD EPYC), summing to 2.9 min.", "r²SCAN+rVV10 single point with Berry-phase polarisation, 4 runs (8 atoms, 6×6×6 k-mesh): 16 to 19 s each on 16 vCPUs (AMD EPYC), summing to 71 s.", "Together these used 75 vCPU-minutes."]}}